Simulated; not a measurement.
{"formula": "Ca2YPaSb4", "space_group": "P2/m", "property": "refractive index and optical absorption", "method": {"name": "r²SCAN+rVV10 by independent particles, moved to HSE06's gap, without excitons, local fields, phonons or spin–orbit coupling", "program": "dft", "known_error": "In our tests on 54 crystals with direct gaps over 1.2 eV, it missed the refractive index measured below the gap by 3% on average, while Abbe numbers were about a quarter too high, and absorption near the edge was often only half the measured."}, "notes": ["If p, d or f levels of Pa and Sb form a band edge, spin–orbit coupling mixes them, which can brighten a weak or forbidden transition, though not one that parity forbids, and can shrink the spread between polarisations. r²SCAN+rVV10 misplaces the f levels of Pa, so the transitions from or to them are unreliable.", "The onsets share the error of HSE06's gap. In our three tests on gaps that end in an empty f level, HSE06 without spin–orbit coupling lay 0 to 1.1 eV above the measured optical gap.", "The remaining notes are on the crystal's structure and ground state.", "Few compounds of Pa have been made, so a missing competing phase is likelier than usual.", "The ground state's two gaps alone don't show whether spin–orbit coupling has inverted the bands.", "With spin–orbit coupling a gap in r²SCAN+rVV10 is usually too narrow, unless the bands are inverted, so it needn't be nearer the real one than the gap without."], "caution": "Some of these results are doubtful; see the notes after them.", "structure": {"cell": {"a": 7.629, "b": 4.454, "c": 7.7, "beta": 109.33}, "sites": [["Ca", "1a", 0, 0, 0], ["Ca", "1e", 0.5, 0.5, 0], ["Y", "1f", 0, 0.5, 0.5], ["Pa", "1g", 0.5, 0, 0.5], ["Sb", "2m", 0.2516, 0, 0.7367], ["Sb", "2n", 0.2594, 0.5, 0.2645]], "relaxed_in": "r²SCAN+rVV10", "starting_structure": "a calculated one from the Alexandria database"}, "values": {"refractive_index_at_long_wavelengths": 4.05, "electronic_permittivity": 16.4, "refractive_index_at_589_nm": 3.38, "refractive_index_at_589_nm_by_polarisation": {"nearly perpendicular to the bc plane": 3.26, "along b": 3.53, "at 7° from c": 3.37}, "birefringence_at_long_wavelengths": 0.321, "birefringence_at_589_nm": 0.278, "abbe_number": null, "onset_of_direct_absorption_at_1_per_μm_eV": 0.66, "onset_above_band_gap_eV": 0.26, "onset_of_direct_absorption_at_10_per_μm_eV": 1.16, "direct_absorption_at_589_nm_per_μm": 45, "efficiency_of_an_ideal_solar_cell_0.5_μm_thick_by_direct_absorption_percent": 8.9}, "ground_state": {"method": "r²SCAN+rVV10", "program": "dft", "energy_above_hull_meV_per_atom": 7, "magnetic_order": "none"}, "notes_on_the_results": {"notes": ["Every transition is moved up by 0.02 eV, which makes the least direct gap 0.41 eV, as in HSE06. That is also its band gap.", "The transition across r²SCAN+rVV10's least direct gap, at Γ, is weak: its Kane energy 2|p|²/m is 0.17 eV, as a mean over polarisations. The first transition at that point whose mean Kane energy is 1 eV or more lies 0.80 eV higher.", "Some polarisation reaches 1 per μm at 0.50 eV, and at 0.96 eV all of them do, a spread of 0.46 eV. The first polarisation lies at 50° from c and the last at 22° from c, 72° apart. In between, the strongest absorption falls back to 1.5 per μm, at 0.87 eV.", "Up to 7 eV, the mean ε₂, smoothed by 0.1 eV, has peaks of 19 at 1.6 eV and 11 at 4.8 eV.", "Light of 589 nm lies above the direct gap, so the index there is the real part of a complex one, which we haven't tested and which can change fast with the wavelength. The mean index doesn't rise from 656 nm to 486, where it is 3.38 and 2.72, so it has no Abbe number.", "Sunlight (AM1.5G) offers 66.9 mA/cm² above the band gap of 0.41 eV, of which a film 500 nm thick on a mirror, with no reflection at its front, absorbs 60.6. With only the radiative loss of a perfect absorber with that gap, a film's efficiency would be 8.9%.", "Spin–orbit coupling, which is left out, narrows the least direct gap by 0.14 eV, and may move the onsets by as much. A solar cell's efficiency could be far from this one.", "Spin–orbit coupling may invert these bands, which would make this spectrum's edge false.", "The remaining notes are on the crystal's structure and ground state.", "In r²SCAN+rVV10, a gap as narrow as this crystal's is often half the real one, or less."]}, "run_times": {"this_property": ["HSE06 single point with band energies (8 atoms, 54 k-points, bands at 6 k-points): 2.4 min on 16 vCPUs (Intel Xeon).", "r²SCAN+rVV10 single point with independent-particle optics (8 atoms, 140 k-points, 70-point k-mesh for the optics, 123 bands, k·p interpolation between the k-points): 65 s on 4 vCPUs (Intel Xeon).", "r²SCAN+rVV10 single point with independent-particle optics (8 atoms, 140 k-points, 1 k-point for the optics, 39 empty bands): 48 s on 4 vCPUs (Intel Xeon).", "Together these used 46 vCPU-minutes."]}}